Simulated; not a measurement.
{"step": "Al(CH3)(Cp)* → Al(CH3)* + (Cp)*", "abbreviations": {"Cp": "cyclopentadienyl, C5H5"}, "face": "η₂-CuAl(001)", "about": "Part of a network of reactions for the thermal atomic layer deposition of CuAl on itself. The slab was cut from the crystal at rev-vdW-DF2's lattice (a = 12.064, b = 4.085, c = 6.914 Å), and is 11.3 Å thick, with its lowest 70% of atoms held and Al and Cu outermost. That cell is monoclinic, with β = 124.9°. In rev-vdW-DF2 it had the lowest surface energy of 43 endings of 6 low-index faces that aren't polar, each in its smallest cell, at chemical potentials midway between those of the film's equilibria with its two neighbouring solids. In rev-vdW-DF2's tests of this slab with Cl, CO and an adatom, a finer k-mesh than the energies' moved an energy of adsorption by up to 0.02 eV (1.6%), a wider cell (where the site was the same) by 0.01 eV (1.1%), and more held layers by 0.05 eV (3.6%), where the percentages are of those energies' mean size. The film is taken to be this form of the crystal, though it may grow in another, or be amorphous.", "method": "Plane-wave PAW DFT in our DFT code. rev-vdW-DF2 made the structures and vibrations, from starts that learned potentials proposed, and r²SCAN+rVV10, optB88-vdW and RPBE are single points on those structures. optB88-vdW is close kin to rev-vdW-DF2, so their agreement shows little, and RPBE has no dispersion, so it binds large fragments too weakly. A star marks what is adsorbed. Each fragment is alone in its cell on a clean face, where a film that grows is crowded and rough. Energies are electronic, with no zero-point energy unless they say so. The slab is Al60Cu55, with its lowest 80 atoms held, in a cell of 1.23 nm² by 30 Å, with a dipole correction. Its k-mesh is 2×2 shifted for structures and 3×3 shifted for energies, which are extrapolated from a Gaussian smearing of 0.2 eV. Each energy had a search for lower electronic states. rev-vdW-DF2's also tested for a magnet, and the other methods have spin only where it found one. Wavenumbers are with the slab held still, so by the reduced mass the stretch of a bond to one of its atoms is too low, by up to about half where that atom is much the lighter. Reactants and products are each at their lowest found, and apart, from runs that aren't among those timed here. Atoms count as bonded within 1.22 times the sum of their covalent radii plus 0.1 Å, and hollows of different stacking aren't told apart.", "search": "The learned potential PET-MAD began 32 scans, and refined the lowest, which it also tried at 24 other places. Another learned potential climbed from 32 copies of the lowest tops. DFT tried 3 of the lowest paths, and a lower one may exist. Moves between sites and conformers are taken to be faster than the step. One calculator jumped between all these structures, which is the likely cause of any warning on its trajectory's energy.", "known_errors": ["Against 15 barriers of small molecules on Ru, Rh, Ir and NiAl, derived from measurements (three are those of functionals that match molecular beams, one of them RPBE), the mean absolute error was 0.41 eV (46% of the mean size) in rev-vdW-DF2, 0.50 (55%) in r²SCAN+rVV10, 0.35 (39%) in optB88-vdW and 0.16 (18%) in RPBE. On average rev-vdW-DF2 put the 7 from the gas 0.56 eV (77%) too low, the 5 splittings on the surface 0.29 eV (31%) too low and the 3 recombinations 0.28 eV (22%) too high. In rev-vdW-DF2, 29 differences between them of over 0.2 eV (0.87 on average) were 58% off, and 86% had the right sign. So rev-vdW-DF2 missed our pass mark (0.2 eV and 25%, with differences under 50% off and 85% right in sign). RPBE met it. Trends between faces are barely tested. No measured case had a halogen, a precursor or a large ligand, or was on Mo or a silicide.", "In all 26 whole reactions that were checked against tabulated enthalpies (of metal halides, carbonyls and RuO₄), all four methods put the way from the gaseous precursor to the film too far uphill, by a mean 1.6 to 1.9 eV a molecule (47% to 57% of the mean size). Their spread doesn't show this error, and how it's shared among the steps is unknown.", "A random 162 steps were searched again on PET-MAD alone, about three times as hard and from another seed. In rev-vdW-DF2 its top was over 0.1 eV lower (about 14% of a typical barrier) in 24, and that much higher in 11. Only 10 of the lower ones were converged saddles that lead to the products, and those were at most 0.5 eV lower.", "As a test of the program alone, VASP made r²SCAN+rVV10 single points on the same structures for 1099 steps of smaller fragments without spin. Its barriers differed from our DFT code's by a mean 0.004 eV (0.6% of their mean size), and by at most 0.03."], "outcome": "The top is a saddle that was converged on DFT's forces, with a negative curvature along its mode. DFT relaxations from its two sides gave the structures before and after it. Those could stop at 0.05 eV/Å, so either may be a shelf and no true minimum.", "top_above_the_reactants_eV": {"rev-vdW-DF2": 0.08, "r²SCAN+rVV10": 0.1, "optB88-vdW": 0.08, "RPBE": 0.08, "range": "0.02 eV, of values near zero (0.02 eV without RPBE)"}, "reaction_energy_eV": {"rev-vdW-DF2": -0.33, "r²SCAN+rVV10": -0.29, "optB88-vdW": -0.32, "RPBE": -0.58, "range": "0.29 eV, 76% of their mean size (0.04 eV without RPBE)", "signs": "agree"}, "rates": {"about": "By transition-state theory, at kT/h over the highest in free energy of the top and the two sides, with no tunnelling, diffusion or count of equivalent paths. Where two fragments meet, a constant is per site, and is to be multiplied by both coverages. The adsorbate's atoms vibrate harmonically on a rigid slab, with imaginary modes and those under 50 cm⁻¹ raised to that, which understates the entropy of what is loosely bound.", "°C": [200, 300, 400], "forward": {"rev-vdW-DF2_zero_point_change_to_the_top_eV": -0.01, "rev-vdW-DF2_prefactor_over_the_top_at_300_°C_per_s": "6.7e+12", "log10_rate_constant_per_s": {"rev-vdW-DF2": [12.0, 12.2, 12.3], "r²SCAN+rVV10": [11.8, 12.0, 12.2], "optB88-vdW": [12.1, 12.3, 12.4], "RPBE": [12.0, 12.2, 12.3], "range": [0.3, 0.3, 0.2], "range_without_RPBE": [0.3, 0.3, 0.2]}}, "backward": {"rev-vdW-DF2_zero_point_change_to_the_top_eV": -0.04, "rev-vdW-DF2_prefactor_over_the_top_at_300_°C_per_s": "1.4e+11", "log10_rate_constant_per_s": {"rev-vdW-DF2": [7.2, 7.8, 8.3], "r²SCAN+rVV10": [7.4, 8.1, 8.5], "optB88-vdW": [7.3, 8.0, 8.4], "RPBE": [4.6, 5.7, 6.5], "range": [2.8, 2.4, 2.0], "range_without_RPBE": [0.2, 0.3, 0.2]}}}, "in_rev-vdW-DF2": {"apart": {"Al(CH3)(Cp)*": "Al to 2 Al and 1 Cu; C to 1 Al (×3)", "Al(CH3)*": "Al to 3 Al and 1 Cu", "(Cp)*": "C to 1 Al"}, "along_the_path": {"before": {"eV_against_the_top_on_the_structures_mesh": -0.08, "parting_Al1–C8_Å": 2.46, "bonded": "Al to 2 Al and 1 Cu; C to 1 Al (×3)"}, "top": {"eV_against_the_top_on_the_structures_mesh": 0.0, "parting_Al1–C8_Å": 3.17, "bonded": "Al to 2 Al and 2 Cu; C to 1 Al (×3)"}, "after": {"eV_against_the_top_on_the_structures_mesh": -0.01, "parting_Al1–C8_Å": 3.53, "bonded": "Al to 3 Al and 2 Cu; C to 1 Al (×3)"}}, "at_the_top": {"bonds_to_the_slab_Å": {"Al1–Cu(s)": [2.49, 2.72], "Al1–Al(s)": [2.61, 2.62], "C10–Al(s)": [2.1], "C12–Al(s)": [2.04], "C14–Al(s)": [2.1]}, "own_bonds_Å": {"Al1–C2": 1.98, "C6–C8": 1.37, "C8–C10": 1.48, "C10–C12": 1.55, "C6–C14": 1.48, "C12–C14": 1.55}, "bader_charge_e": "not given, as its basins were doubtful", "work_function_eV": {"clean": 4.09, "with_it": 4.08}, "d_band_centre_of_the_bonded_atoms_when_clean_eV": -3.59, "largest_move_of_a_slab_atom_Å": 0.51, "wavenumbers_cm-1": "21 44 67 93 117 148 186 200 205 225 318 321 552 563 608 635 642 669 730 766 830 840 884 887 960 978 989 1008 1071 1133 1161 1203 1225 1312 1393 1395 1464 2841 2930 2948 2950 3006 3020 3059 3081", "structure_Å": "Al1 0.00 0.00 1.55; C2 0.51 0.75 3.31; H3 1.25 1.55 3.17; H4 0.96 -0.02 3.95; H5 -0.36 1.17 3.83; C6 -0.84 -2.80 2.81; H7 0.09 -2.46 3.28; C8 -2.02 -2.10 2.81; H9 -2.17 -1.12 3.29; C10 -3.08 -2.82 2.09; H11 -4.07 -2.79 2.57; C12 -2.51 -4.26 1.93; H13 -2.87 -4.87 2.79; C14 -0.97 -4.08 2.09; H15 -0.47 -4.93 2.56; Cu(s) 0.31 0.52 -1.10; Cu(s) -0.87 -1.48 -0.25; Al(s) -1.99 0.77 0.05; Al(s) 1.63 -1.38 0.04; Al(s) -3.37 -1.87 0.24; Al(s) -3.11 -5.27 0.27; Al(s) 0.00 -3.85 0.24"}}, "doubts": ["Some of these results are doubtful; see the notes after them."], "notes_on_the_results": {"doubts": ["On a rigid slab the saddle has no imaginary mode, so its lowest one is left out of the rates."]}, "run_times": ["a search for a fragment's poses with the learned potential PET-MAD (130 atoms): 1,612 s on 16 vCPUs (AMD EPYC).", "a search for a step's saddles with the learned potential PET-MAD (130 atoms): 3,023 s on 16 vCPUs (Intel Xeon).", "rev-vdW-DF2 search for a saddle and its ends in our DFT code, with the learned potential PET-MAD choosing the steps, 2 runs (130 atoms): 818 to 2,597 s each on 16 vCPUs (Intel Xeon).", "rev-vdW-DF2 relaxation of a slab in our DFT code (115 atoms): 109 s on 16 vCPUs (Intel Xeon).", "rev-vdW-DF2 single point on a slab in our DFT code, with a search for lower electronic states, 3 runs (115 to 130 atoms): 36 to 589 s each on 16 vCPUs (AMD EPYC, Intel Xeon).", "r²SCAN+rVV10 single point on a slab in our DFT code, with a search for lower electronic states, 2 runs (115 to 130 atoms): 228 to 505 s each on 16 vCPUs (AMD EPYC, Intel Xeon).", "optB88-vdW single point on a slab in our DFT code, with a search for lower electronic states, 2 runs (115 to 130 atoms): 135 to 139 s each on 16 vCPUs (Intel Xeon).", "RPBE single point on a slab in our DFT code, with a search for lower electronic states, 2 runs (115 to 130 atoms): 66 to 85 s each on 16 vCPUs (AMD EPYC).", "searches for saddles and their ends with a learned potential, and not DFT (130 atoms): 31 s on one shared H100.", "rev-vdW-DF2 force constants of an adsorbate by finite differences in our DFT code, 3 runs (130 atoms): 1,342 to 2,725 s each on 16 vCPUs (Intel Xeon)."]}